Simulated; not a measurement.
{"formula": "La3Co2Cu", "space_group": "P2_1/c", "property": "plasma frequency and Fermi velocity", "method": {"name": "r²SCAN", "program": "The DFT code and BoltzTraP2 26.3.1", "known_error": "In our tests on 28 metals, its plasma frequencies missed the measured ones by 13% in the median and were mostly too high, most of all in the magnets Fe and FeSn, at 1.7 and 2.6 times the measured."}, "notes": ["BoltzTraP2 interpolated the bands from 6002 irreducible k-points. The sums over the Fermi surface are at 300 K, without spin–orbit coupling. The plasma frequency is Drude's, unscreened. All electrons are taken to have one mean free path λ, which isn't calculated. Correlations that make electrons heavier are left out.", "The remaining notes are on the crystal's structure and ground state.", "r²SCAN puts the magnetic metals Cr, Fe and Co too low in energy beside many of their compounds, so one that has been made can seem unstable, most of all where that element is among its competing phases."], "structure": {"cell": {"a": 5.995, "b": 11.646, "c": 8.394, "beta": 109.31}, "sites": [["La", "4e", 0.2056, 0.2323, 0.3452], ["La", "4e", 0.2082, 0.5852, 0.9765], ["La", "4e", 0.2899, 0.5436, 0.5838], ["Co", "4e", 0.1598, 0.5076, 0.2907], ["Co", "4e", 0.3685, 0.1396, 0.6579], ["Cu", "4e", 0.3656, 0.7005, 0.3107]], "relaxed_in": "r²SCAN", "starting_structure": "a calculated one from the Alexandria database"}, "values": {"plasma_frequency_eV": 1.46, "rms_fermi_velocity_1e5_m_per_s": 1.77, "resistivity_times_mean_free_path_1e-16_ohm_m2": 44.4, "lowest_plasma_frequency_eV": 1.27, "highest_plasma_frequency_eV": 1.59, "resistivity_times_mean_free_path_along_best_axis_1e-16_ohm_m2": 39.8, "resistivity_times_mean_free_path_along_worst_axis_1e-16_ohm_m2": 57.0}, "ground_state": {"method": "r²SCAN", "program": "dft", "energy_above_hull_meV_per_atom": 95, "magnetic_order": "none"}, "notes_on_the_results": {"notes": ["The plasma frequency is 1.59 eV at 11° from [101], 1.49 along b and 1.27 at 9° from [10−1], with a root mean square of 1.46. On their own k-mesh, these sums have 0.60 states per eV and atom at the Fermi level.", "The resistivity times λ is 39.8 × 10⁻¹⁶ Ω m² at 8° from [101], 40.2 along b and 57.0 at 12° from [10−1], with a harmonic mean of 44.4."]}, "run_times": {"this_property": ["r²SCAN single point with band energies, 27 runs (24 atoms, 90 k-points): from 73 s (bands at 52 k-points) to 5.0 min (bands at 444 k-points) on 16 vCPUs, summing to 92 min.", "BoltzTraP2, band interpolation and Boltzmann transport, 5 runs (24 atoms, 12 bands): from 3 s (52 irreducible k-points) to 28 s (2,220 irreducible k-points) on 4 vCPUs (Intel Xeon), summing to 42 s.", "BoltzTraP2, band interpolation and Boltzmann transport (24 atoms, 12 bands, 6,002 irreducible k-points): 81 s on 32 vCPUs (AMD EPYC).", "Together these used 25 vCPU-hours."]}}